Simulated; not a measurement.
{"formula": "Bi2ZnF8", "space_group": "C2/m", "property": "band gap", "method": {"name": "HSE06, without phonons or spin–orbit coupling, but for the values that name the coupling", "program": "dft", "known_error": "In our tests on 56 compounds of Tl, Pb or Bi, HSE06 without spin–orbit coupling missed the measured gap by 0.5 eV on average, and was usually too wide."}, "notes": ["HSE06's band edges were sought on its k-mesh, at points where the ground state's bands lie at or near their edges, and where its own levels pointed to a narrower gap. So a place that symmetry doesn't fix is usually taken from those bands, and is only rough.", "The change that spin–orbit coupling makes to the gap is from HSE06 made self-consistent with it.", "In our tests on 16 gaps under 4 eV, HSE06 with the coupling was 0.2 eV narrower than measured on average, and it can be 1 eV narrower in an ionic crystal.", "Coordinates of k are in the reciprocal axes of the conventional cell."], "values": {"band_gap_eV": 6.06, "gap_type": "indirect", "valence_top_at": "zone-boundary point k = (0.5, 0.5, −0.5)", "conduction_bottom_at": "near k = (0.06, 0, −0.46)", "least_direct_gap_eV": 6.24, "least_direct_gap_at": "zone-boundary point k = (0.5, 0.5, −0.5)", "band_gap_with_spin_orbit_eV": 5.3, "least_direct_gap_with_spin_orbit_eV": 5.43}, "structure": {"cell": {"a": 9.821, "b": 7.3, "c": 4.714, "beta": 109.96}, "sites": [["Bi", "4i", 0.3223, 0, 0.6485], ["Zn", "2a", 0, 0, 0], ["F", "4i", 0.1286, 0, 0.7573], ["F", "4i", 0.4107, 0, 0.1607], ["F", "8j", 0.1421, 0.1887, 0.2618]], "relaxed_in": "r²SCAN", "starting_structure": "a calculated one from the Alexandria database"}, "ground_state": {"method": "r²SCAN", "program": "dft", "energy_above_hull_meV_per_atom": 25, "band_gap_eV": 5.09, "band_gap_with_spin_orbit_eV": 4.33, "magnetic_order": "none"}, "run_times": {"this_property": ["HSE06 single point with band energies, 2 runs (11 atoms): 11 s (30 k-points, bands at 3 k-points) and 16 s (36 k-points, bands at 6 k-points) on 16 vCPUs (AMD EPYC).", "HSE06+SOC single point with band energies (11 atoms, 30 k-points, bands at 3 k-points): 71 s on 16 vCPUs (AMD EPYC).", "Together these used 26 vCPU-minutes."]}}